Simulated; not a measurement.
{"formula": "Ca4Ce3NpN8", "space_group": "R-3m", "property": "electric field gradients and quadrupole couplings", "method": {"name": "r²SCAN", "program": "dft", "known_error": "In our tests on 74 crystals, none a known magnet or with a U, 83 quadrupole couplings lay typically 10% from the measured ones, but small ones can be far off, and in four salts with nearly degenerate d orbitals Fe's Mössbauer splittings were mostly 1.6 to 3 times too large."}, "notes": ["The gradients are for atoms at rest. Vzz is the tensor's principal value of largest size. A coupling is the size of eQVzz/h, for the isotope's tabulated quadrupole moment Q (Stone, IAEA, INDC(NDS)-0833, 2021). A site's number counts its element's sites in the structure's order.", "Spin–orbit coupling is left out, which can move the gradients at and beside Ce and Np. In our tests it moved some heavy elements' by next to nothing, and Bi's in Bi₂Se₃ by over half.", "The gradients are those of the magnetic state, whose order, uneven filling of the orbitals or slight distortion can give a site a gradient or an asymmetry that the structure's symmetry forbids. Where it makes a site's atoms differ, the largest is given. An NQR line leaves out the hyperfine field of that order, which would split it.", "The remaining notes are on the crystal's structure and ground state.", "A partly filled 5f shell has several states in r²SCAN, and a calculation can end in one that is up to 0.1 eV per atom above the lowest, with another gap and another ranking of the magnetic orders.", "The ground state's moments on neptunium are the spins alone, without the orbital moments that spin–orbit coupling brings. The real moments on neptunium, and their order, may be quite different, or they may vanish.", "r²SCAN puts the filled 5f levels of neptunium too high and the empty ones too low, so the real gap may be much wider than r²SCAN's.", "With spin–orbit coupling a gap in r²SCAN is usually too narrow, so it needn't be nearer the real one than the gap without.", "r²SCAN can choose the wrong magnetic order, or give one to a crystal that really has none."], "caution": "The crystal's structure or ground state is in some doubt; see the notes after the results.", "structure": {"cell": {"a": 7.114, "c": 17.083}, "sites": [["Ca", "3a", 0, 0, 0], ["Ca", "9e", 0.5, 0, 0], ["Ce", "9d", 0.5, 0, 0.5], ["Np", "3b", 0, 0, 0.5], ["N", "6c", 0, 0, 0.2403], ["N", "18h", 0.1645, 0.8355, 0.5737]], "relaxed_in": "r²SCAN", "starting_structure": "a calculated one from the Alexandria database"}, "values": {"sites": {"Ca1": {"Vzz_1e21_V_per_m2": -0.83, "asymmetry": 0.03, "isotope": "43Ca", "quadrupole_coupling_size_MHz": 0.822, "highest_NQR_line_MHz": 0.176}, "Ca2": {"Vzz_1e21_V_per_m2": -1.18, "asymmetry": 0.08, "isotope": "43Ca", "quadrupole_coupling_size_MHz": 1.17, "highest_NQR_line_MHz": 0.25}, "Ce": {"Vzz_1e21_V_per_m2": null}, "Np": {"Vzz_1e21_V_per_m2": null}, "N1": {"Vzz_1e21_V_per_m2": 0.92, "asymmetry": 0.0, "Vzz_axis": "along c", "isotope": "14N", "quadrupole_coupling_size_MHz": 0.457, "highest_NQR_line_MHz": 0.343}, "N2": {"Vzz_1e21_V_per_m2": 0.78, "asymmetry": 0.08, "Vzz_axis": "along c", "isotope": "14N", "quadrupole_coupling_size_MHz": 0.384, "highest_NQR_line_MHz": 0.296}}}, "ground_state": {"method": "r²SCAN", "program": "dft", "energy_above_hull_meV_per_atom": 1, "magnetic_order": "antiferromagnetic", "kind_of_order_is_decided_in_this_method": false}, "notes_on_the_results": {"notes": ["In 10²¹ V/m², Vzz comes out as +14.7 (asymmetry 0.11) at Ce and +28.5 (asymmetry 0.01) at Np. That isn't given as a value, since the f shell may be partly filled, and this calculation can't be relied on for which of its orbitals are filled.", "By Löwdin's projections, N1's p orbital along the axis of Vzz holds 1.37 electrons, and the two across it 1.38 each on average; N2's p orbital along the axis of Vzz holds 1.37 electrons, and the two across it 1.38 each on average. These counts move charge from anions to cations, so they compare only between sites with like neighbours, and to about 0.03 electron. In our tests an imbalance of under 0.2 electron followed the gradient poorly.", "The remaining notes are on the crystal's structure and ground state.", "The magnetic order is undecided, since the states that were compared may fill their orbitals differently.", "The ground state's band edges weren't searched for again with spin–orbit coupling, so its gap with that may be too wide."]}, "run_times": {"this_property": ["r²SCAN single point with electric field gradients (32 atoms, 81 k-points, spin-polarised): 12 min on 16 vCPUs (Intel Xeon).", "r²SCAN single point (32 atoms, 81 k-points, spin-polarised): 13 min on 16 vCPUs (Intel Xeon).", "Together these used 6.5 vCPU-hours."]}}